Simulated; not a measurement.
{"formula": "Mg2Al3MoS8", "space_group": "R-3m", "property": "refractive index and optical absorption", "method": {"name": "r²SCAN by independent particles, moved to HSE06's gap, without excitons, local fields, phonons or spin–orbit coupling", "program": "dft", "known_error": "We have no test on magnets, and in our tests on 54 other crystals with direct gaps over 1.2 eV, it missed the refractive index measured below the gap by 3% on average."}, "notes": ["In a magnet one shift for all transitions is crude, and those within an ion's own shell, which colour many such crystals, are missing.", "The onsets share the error of HSE06's gap. In our one test on a magnet of a 4d or 5d metal HSE06's gap was about 2 eV wider than the measured one, and in 44 magnetic insulators of 3d metals it missed by 0.7 eV on average.", "The remaining notes are on the crystal's structure and ground state.", "r²SCAN can choose the wrong magnetic order, or give one to a crystal that really has none."], "caution": "The crystal's structure or ground state is in some doubt; see the notes after the results.", "structure": {"cell": {"a": 7.205, "c": 18.006}, "sites": [["Mg", "6c", 0, 0, 0.3735], ["Al", "9d", 0.5, 0, 0.5], ["Mo", "3a", 0, 0, 0], ["S", "6c", 0, 0, 0.2381], ["S", "18h", 0.1527, 0.8473, 0.0901]], "relaxed_in": "r²SCAN", "starting_structure": "a calculated one from the Alexandria database"}, "values": {"refractive_index_at_long_wavelengths": 2.36, "electronic_permittivity": 5.57, "refractive_index_at_589_nm": 2.47, "refractive_index_at_589_nm_by_polarisation": {"across c": 2.42, "along c": 2.56}, "birefringence_at_long_wavelengths": 0.104, "birefringence_at_589_nm": 0.143, "abbe_number": 15, "onset_of_direct_absorption_at_1_per_μm_eV": 3.02, "onset_above_band_gap_eV": 0.27, "onset_of_direct_absorption_at_10_per_μm_eV": 3.22, "direct_absorption_at_589_nm_per_μm": 0, "efficiency_of_an_ideal_solar_cell_0.5_μm_thick_by_direct_absorption_percent": 4.5}, "ground_state": {"method": "r²SCAN", "program": "dft", "energy_above_hull_meV_per_atom": 61, "magnetic_order": "antiferromagnetic"}, "notes_on_the_results": {"notes": ["Every transition is moved up by 0.85 eV, which makes the least direct gap 2.78 eV, as in HSE06. The band gap in HSE06 is 2.75 eV, and without phonons nothing is absorbed between the two.", "The transition across r²SCAN's least direct gap is weak: its Kane energy 2|p|²/m is 0.08 eV, as a mean over polarisations (0.13 across c and 0.00 along c). That is summed over the 2 transitions within about 0.03 eV of the lowest. The first transition at that point whose mean Kane energy is 1 eV or more lies 1.75 eV higher.", "The polarisations' onsets lie close together: their spread, from where one reaches 1 per μm to where all do, is 0.08 eV.", "Up to 10 eV, the mean ε₂, smoothed by 0.1 eV, has peaks of 1.8 at 3.3 eV and 10 at 7.5 eV.", "Sunlight (AM1.5G) offers 3.5 mA/cm² above the band gap of 2.75 eV, of which a film 500 nm thick on a mirror, with no reflection at its front, absorbs 2.0. With only the radiative loss of a perfect absorber with that gap, a film's efficiency would be 4.5%.", "The remaining notes are on the crystal's structure and ground state.", "Without a U, the gap in r²SCAN of a compound with moments on an open d shell can be several times too narrow."]}, "run_times": {"this_property": ["HSE06 single point with band energies (28 atoms, 16 k-points, bands at 3 k-points, spin-polarised): 57 s on 16 vCPUs (AMD EPYC).", "r²SCAN single point with independent-particle optics (28 atoms, 75 k-points, 206 bands, k·p interpolation between the k-points, spin-polarised): 63 s on 16 vCPUs (AMD EPYC).", "r²SCAN single point with independent-particle optics (28 atoms, 75 k-points, 1 k-point for the optics, 54 empty bands, spin-polarised): 21 s on 16 vCPUs (AMD EPYC).", "Together these used 38 vCPU-minutes."]}}